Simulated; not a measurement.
{"formula": "YCu2ScTe4", "space_group": "P2/m", "property": "spin–orbit splittings at the band edges", "method": {"name": "r²SCAN with spin–orbit coupling", "program": "dft", "known_error": "In our tests on 11 semiconductors with no atom heavier than tellurium, r²SCAN's split-off energies were typically 5% under the measured ones (in Carrier and Wei, arXiv:cond-mat/0403409), while its gaps are usually too narrow, and its spin splittings have had only one test against measurement (Sakano et al., arXiv:1205.3005)."}, "notes": ["The bands, and so the gap, were made self-consistent with spin–orbit coupling, with no atom moved.", "The crystal has an inversion, which with time reversal keeps every level twofold, so no band's spins are split.", "Coordinates of k are in the reciprocal axes of the conventional cell.", "The remaining notes are on the crystal's structure and ground state.", "r²SCAN+rVV10 puts Cu's and Ag's filled d levels too high, so such a compound's gap is typically 0.6 to 1.1 eV too narrow, and can close.", "With spin–orbit coupling a gap in r²SCAN+rVV10 is usually too narrow, so it needn't be nearer the real one than the gap without."], "caution": "Some of these results are doubtful; see the notes after them.", "values": {"r²SCAN_gap_without_the_coupling_eV": 0.33, "r²SCAN_gap_with_the_coupling_eV": 0.13, "valence_top_at": "Γ", "conduction_bottom_at": "zone-boundary point k = (0.5, 0.5, −0.5)", "valence_split_off_energy_eV": 0.69, "valence_spin_splitting_meV": 0, "valence_spin_splitting_coefficient_α_eV_Å": 0, "conduction_spin_splitting_meV": 0, "conduction_spin_splitting_coefficient_α_eV_Å": 0}, "structure": {"cell": {"a": 6.823, "b": 4.247, "c": 7.403, "beta": 92.5}, "sites": [["Y", "1a", 0, 0, 0], ["Cu", "2m", 0.3754, 0, 0.3522], ["Sc", "1f", 0, 0.5, 0.5], ["Te", "2m", 0.245, 0, 0.6725], ["Te", "2n", 0.2621, 0.5, 0.1811]], "relaxed_in": "r²SCAN+rVV10", "starting_structure": "a calculated one, made by putting other elements into a structure from the Materials Project or the Crystallography Open Database and relaxing it with the learned potential PET-OMat"}, "ground_state": {"method": "r²SCAN+rVV10", "program": "dft", "energy_above_hull_meV_per_atom": 29, "magnetic_order": "none"}, "notes_on_the_results": {"notes": ["In so narrow a gap the coupling may have inverted the bands, which this calculation doesn't check.", "Without the coupling, the valence edge at Γ has three levels within 135 meV. With it, the second pair of levels there lies 102 meV lower than the first, and the third 753 meV lower. That fits one threefold level which the crystal field has split, with a split-off energy of 693 meV, though the levels' orbitals weren't examined.", "Without the coupling, the conduction edge isn't a threefold level that lies clear of the other bands, so it gets no split-off energy."]}, "run_times": {"this_property": ["r²SCAN single point, 2 runs (8 atoms): 7 s (48 k-points) and 16 s (180 k-points) on 4 vCPUs (AMD EPYC).", "r²SCAN single point with band energies (8 atoms, 120 k-points, bands at 155 k-points): 9 s on 16 vCPUs (AMD EPYC).", "r²SCAN single point with band energies (8 atoms, 120 k-points, bands at 10 k-points): 13 s on 4 vCPUs (AMD EPYC).", "r²SCAN+SOC single point with band energies (8 atoms, 72 k-points, with a search for the band edges over many further k-points): 12 s on 16 vCPUs (AMD EPYC).", "Together these used 8.0 vCPU-minutes."]}}